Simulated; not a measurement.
{"formula": "Sr2NiRhIn4", "space_group": "Amm2", "property": "electric field gradients and quadrupole couplings", "method": {"name": "r²SCAN", "program": "our DFT code", "known_error": "In our tests on 74 crystals, 83 quadrupole couplings of various elements lay typically 10% from the measured ones, and within 25% four times in five, though small ones can be far off."}, "notes": ["The gradients are for atoms at rest. Vzz is the tensor's principal value of largest size. A coupling is the size of eQVzz/h, for the isotope's tabulated quadrupole moment Q (Stone, IAEA, INDC(NDS)-0833, 2021). A site's number counts its element's sites in the structure's order.", "Spin–orbit coupling is left out, which can move the gradients at and beside In. In our tests it moved some heavy elements' by next to nothing, and Bi's in Bi₂Se₃ by over half.", "The gradient at Ni is less sure than the known error says. In our repeats of gradients over 0.3 × 10²¹ V/m² that passed our other checks, our DFT code's and VASP's sizes differed by over a quarter at 17 of 48 sites of Ni and 12 of 44 of Ir, against 4% of all others."], "caution": "Some of these results are doubtful; see the notes after them.", "values": {"sites": {"Sr1": {"Vzz_1e21_V_per_m2": 4.91, "asymmetry": 0.67, "isotope": "87Sr", "quadrupole_coupling_size_MHz": 36.2, "highest_NQR_line_MHz": 5.81}, "Sr2": {"Vzz_1e21_V_per_m2": -5.43, "asymmetry": 0.97, "isotope": "87Sr", "quadrupole_coupling_size_MHz": 40.0, "highest_NQR_line_MHz": 6.14}, "Ni": {"Vzz_1e21_V_per_m2": -2.12, "asymmetry": 0.88, "isotope": "61Ni", "quadrupole_coupling_size_MHz": 8.32, "highest_NQR_line_MHz": 4.67}, "Rh": {"Vzz_1e21_V_per_m2": 5.45, "asymmetry": 0.09}, "In1": {"Vzz_1e21_V_per_m2": 9.7, "asymmetry": 0.28, "Vzz_axis": "at 72° to its shortest bond (to Ni)", "isotope": "115In", "quadrupole_coupling_size_MHz": 181, "highest_NQR_line_MHz": 30.0}, "In2": {"Vzz_1e21_V_per_m2": 10.6, "asymmetry": 0.01, "Vzz_axis": "along c", "isotope": "115In", "quadrupole_coupling_size_MHz": 199, "highest_NQR_line_MHz": 33.1}}}, "structure": {"cell": {"a": 7.818, "b": 4.413, "c": 11.043}, "sites": [["Sr", "2a", 0, 0, 0], ["Sr", "2b", 0.5, 0, 0.1099], ["Ni", "2a", 0, 0, 0.2741], ["Rh", "2b", 0.5, 0, 0.8358], ["In", "4c", 0.1904, 0, 0.714], ["In", "4c", 0.3002, 0, 0.3929]], "relaxed_in": "r²SCAN", "starting_structure": "a calculated one from the Open Quantum Materials Database"}, "ground_state": {"method": "r²SCAN", "program": "our DFT code", "energy_above_hull_meV_per_atom": 27, "magnetic_order": "none"}, "notes_on_the_results": {"notes": ["By Löwdin's projections, In1's p orbital along the axis of Vzz holds 0.70 electrons, and the two across it 0.75 each on average; In2's p orbital along the axis of Vzz holds 0.67 electrons, and the two across it 0.73 each on average. These counts move charge from anions to cations, so they compare only between sites with like neighbours, and to about 0.03 electron. In our tests an imbalance of under 0.2 electron followed the gradient poorly.", "At Sr1, Sr2, Ni and Rh, a coarser mesh of k-points may change the gradient by up to a quarter, or by 0.04 × 10²¹ V/m² where it is small.", "Where the asymmetry is near 1, Vzz's sign and axis say little."]}, "run_times": {"this_property": ["Our DFT code, r²SCAN single point with electric field gradients, 2 runs (8 atoms): 24 s (960 k-points) and 42 s (2,160 k-points) on 16 vCPUs (AMD EPYC).", "Our DFT code, r²SCAN single point (8 atoms, 540 k-points): 51 s on 4 vCPUs (AMD EPYC).", "Together these used 21 vCPU-minutes."]}}